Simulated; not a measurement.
{"subject": "In₂O₃ with Ga on 6.25% of the In sites (1.9×10²¹ cm⁻³)", "series": ["Dopants on 6.25% of the In sites of In₂O₃ (1.9×10²¹ cm⁻³)", "Ga on In in In₂O₃"], "host": {"name": "In₂O₃", "space_group": "Ia-3", "conventional_vectors_ang": {"a": [0.0, 0.0, -10.157], "b": [0.0, 10.157, 0.0], "c": [10.157, 0.0, 0.0]}, "about": "Its lattice was relaxed beforehand in our DFT code, with r²SCAN.", "conduction_edge_at": "Γ", "valence_edge_at": "0.19 of the way from Γ to H"}, "cell": {"about": "One neutral dopant in a periodic cell with the undoped lattice, so the dopants form an ordered array, all of them substitutional, with no pairs, clusters or compensating defects. It doesn't show whether so much can be dissolved, or how much of it would be active in a real sample. In particular, one neutral dopant can't form a negative DX centre by taking another's electron.", "formula": "In15O24Ga", "nearest_dopants_apart_ang": 8.8, "vectors_ang": [[-5.078, 5.078, 5.078], [5.078, -5.078, 5.078], [5.078, 5.078, -5.078]]}, "structure": {"method": "r²SCAN in VASP 6.6.1 (our patched build), on a k-mesh of 3×3×3, through Γ, with our own optimiser. PBEsol first relaxed 12 starts with no symmetry in a cell of 80 atoms: the dopant on each of the 2 distinct sites, and on the best one or two, with its neighbours moved out or in, with a bond broken in either of two ways, and shaken. r²SCAN then relaxed the lowest few there, each with the symmetry that it nearly had, and the best once more with no symmetry and a bond stretched. The lowest, and up to three others that might be lower at this concentration, were then relaxed in this cell. A form with less symmetry is taken only if it's lower by about 0.03 eV. In r²SCAN, a dopant whose valence differs from the replaced atom's began with a moment, and unless one is given lost it, or was lower without it. A hybrid's own relaxation, which wasn't run, might trap a carrier that this leaves free.", "site": "In 8b, beside 6 O", "point_group": "-3", "keeps_the_site's_symmetry": true, "dopant's_move_ang": 0.0, "bonds_ang": ["O 2.050", "O 2.050", "O 2.050", "O 2.050", "O 2.050", "O 2.050"], "the_replaced_atom's_bonds_ang": ["O 2.183", "O 2.183", "O 2.183", "O 2.183", "O 2.183", "O 2.183"], "atoms_near_the_dopant_ang": ["Ga 0.000 0.000 0.000", "O 0.868 -1.335 -1.291", "O -0.868 1.335 1.291", "O -1.291 0.868 -1.335", "O 1.291 -0.868 1.335", "O -1.335 -1.291 0.868", "O 1.335 1.291 -0.868", "In 2.162 0.029 -2.507", "In -2.162 -0.029 2.507", "In -2.507 2.162 0.029", "In 2.507 -2.162 -0.029", "In 0.029 -2.507 2.162", "In -0.029 2.507 -2.162", "In 2.865 0.000 2.517", "In -2.865 0.000 -2.517", "In 2.517 2.865 0.000", "In -2.517 -2.865 0.000", "In 0.000 2.517 2.865", "In 0.000 -2.517 -2.865", "O -0.963 -3.677 -1.354", "O 0.963 3.677 1.354", "O -1.354 -0.963 -3.677", "O 1.354 0.963 3.677", "O -3.677 -1.354 -0.963", "O 3.677 1.354 0.963", "O 0.966 1.436 -3.716", "O -0.966 -1.436 3.716", "O -3.716 0.966 1.436", "O 3.716 -0.966 -1.436", "O 1.436 -3.716 0.966", "O -1.436 3.716 -0.966"], "other_forms": [{"energy_over_it_eV": 0.11, "site": "In 24d, beside 6 O", "point_group": "2", "keeps_the_site's_symmetry": true, "dopant's_move_ang": 0.01, "bonds_ang": ["O 2.001", "O 2.001", "O 2.072", "O 2.072", "O 2.138", "O 2.138"]}], "notes": ["Another site or form lies close, and the other methods might prefer it."]}, "lattice_strain": {"method": "r²SCAN in VASP 6.6.1 (our patched build): the doped cell's stress, less the undoped cell's and corrected for the plane waves' cutoff and the forces left on its atoms, over the host's stiffness. This is the strain that would free the cell, to first order, averaged over the dopant's orientations. It includes the free carriers' own effect. The bands below are at the undoped lattice, and the gap's further change is the undoped host's under this strain, in r²SCAN.", "known_error": "Against measured lattices, for 17 dopants in Si, Ge, diamond, GaAs, GaSb and two oxides, the median error in the strain over the dopants' density was 0.25 Å³, or 9%, with every sign right, which passed our check. In those oxides, Nb's in SrTiO₃ was 1% too large, and Sn's in In₂O₃ 37% too small. It has no layered host.", "mean_linear_strain_percent": -0.529, "linear_strain_over_the_dopants'_density_ang3": -2.77, "gap's_further_change_eV": 0.09}, "bands": {"method": "Each method is a self-consistent run in VASP 6.6.1 (our patched build) on the structure above, with a Gaussian smearing of 0.08 eV and no spin–orbit coupling. Our own script unfolds its orbitals by projecting them on the host's Bloch states. A doped cell's band edge is where most of the weight of the host's edge state has gone, so the dopant's own states may lie in the gap beyond it. Where the dopant splits degenerate states, an edge or valley is the mean of those that fold onto one k-point of the cell. Changes are from the same cell with no dopant, and an edge's own shift is against the mean potential at the cores of the host's atoms beyond the dopant's neighbours. A share on an atom is that of the weight within all the atoms' spheres. Carriers count as free where over half of their orbital (or 35%, if that gives a whole number of them) lies on the host's few states nearest the edge, or nearly all on its nearest dozen, and the edge itself holds some. Two filled orbitals that share one such state evenly count as one. The plane waves reach 430 eV, with the PAW files Ga_d_GW, In_d_GW and O_GW.", "known_error": "For 11 isovalent dopants in tetrahedral hosts and In₂O₃, HSE06's change of gap, with the lattice free, always had the measured sign, and a median error of 0.02 eV, or 18% (15 to 34% in the meta-GGAs). It missed our check on the differences between one host's dopants. In our tests on F in ZnO and Al in Si, a cutoff of 620 eV with finer grids moved the meta-GGAs' change of gap, Fermi level and mass by at most 1%. For Al in 54 atoms of Si, a finer k-mesh moved HSE06's by 3%, 1% and under 1%. The array's shape matters. For 147 dopants in two shapes of cell, scaled to one concentration, r²SCAN's change of gap differed by a median of 0.012 eV (28% of it), and for one in ten by over 0.04 eV, or more than its own size. ", "HSE06, a screened hybrid": {"k_mesh": "2×2×2, shifted off Γ", "spin": "It was run without spin.", "outcome": "It gives no free carriers.", "undoped_gap_eV": 2.587, "gap_change_eV": -0.049, "conduction_edge": {"shift_eV": -0.015, "weight_kept_percent": 100, "on_the_dopant_percent": 3.5}, "valence_edge": {"shift_eV": 0.034, "weight_kept_percent": 96, "on_the_dopant_percent": 0.5}, "gap_between_the_cell's_filled_and_empty_bands_at_the_k_points_run_eV": 2.525, "conduction_band_at_the_level_that_one_electron_for_each_dopant_would_reach": {"slope_over_the_undoped_band's": 0.99, "with_only_the_seven_nearest_put_down_to_the_array": 0.99, "with_the_array's_own_slowing": 0.99, "weight_kept_percent": 99, "on_the_dopant_percent": 2.3, "mostly_in_its_shell": "s", "on_the_replaced_atom_when_undoped_percent": 3.4}}, "r²SCAN, a meta-GGA": {"k_mesh": "5×5×5, through Γ", "spin": "It was run without spin.", "outcome": "It gives no free carriers.", "undoped_gap_eV": 1.647, "gap_change_eV": -0.045, "conduction_edge": {"shift_eV": -0.017, "weight_kept_percent": 100, "on_the_dopant_percent": 3.2}, "valence_edge": {"shift_eV": 0.028, "weight_kept_percent": 96, "on_the_dopant_percent": 0.5}, "gap_between_the_cell's_filled_and_empty_bands_at_the_k_points_run_eV": 1.586, "conduction_band_at_the_level_that_one_electron_for_each_dopant_would_reach": {"slope_over_the_undoped_band's": 0.99, "with_only_the_seven_nearest_put_down_to_the_array": 0.99, "with_the_array's_own_slowing": 0.99, "weight_kept_percent": 99, "on_the_dopant_percent": 2.1, "mostly_in_its_shell": "s", "on_the_replaced_atom_when_undoped_percent": 3.5}}, "TASK, a meta-GGA made for band gaps": {"k_mesh": "5×5×5, through Γ", "spin": "It was run without spin.", "outcome": "It gives no free carriers.", "undoped_gap_eV": 2.665, "gap_change_eV": -0.05, "conduction_edge": {"shift_eV": -0.017, "weight_kept_percent": 100, "on_the_dopant_percent": 3.5}, "valence_edge": {"shift_eV": 0.034, "weight_kept_percent": 96, "on_the_dopant_percent": 0.6}, "gap_between_the_cell's_filled_and_empty_bands_at_the_k_points_run_eV": 2.598, "conduction_band_at_the_level_that_one_electron_for_each_dopant_would_reach": {"slope_over_the_undoped_band's": 0.99, "with_only_the_seven_nearest_put_down_to_the_array": 0.99, "with_the_array's_own_slowing": 0.99, "weight_kept_percent": 99, "on_the_dopant_percent": 2.3, "mostly_in_its_shell": "s", "on_the_replaced_atom_when_undoped_percent": 3.4}}, "LAK, a meta-GGA made for gaps and bonding": {"k_mesh": "5×5×5, through Γ", "spin": "It was run without spin.", "outcome": "It gives no free carriers.", "undoped_gap_eV": 1.915, "gap_change_eV": -0.056, "conduction_edge": {"shift_eV": -0.023, "weight_kept_percent": 100, "on_the_dopant_percent": 3.5}, "valence_edge": {"shift_eV": 0.033, "weight_kept_percent": 96, "on_the_dopant_percent": 0.5}, "gap_between_the_cell's_filled_and_empty_bands_at_the_k_points_run_eV": 1.842, "conduction_band_at_the_level_that_one_electron_for_each_dopant_would_reach": {"slope_over_the_undoped_band's": 0.99, "with_only_the_seven_nearest_put_down_to_the_array": 0.99, "with_the_array's_own_slowing": 0.99, "weight_kept_percent": 99, "on_the_dopant_percent": 2.3, "mostly_in_its_shell": "s", "on_the_replaced_atom_when_undoped_percent": 3.5}}, "agreement": "The methods agree on the number of free carriers. At the undoped lattice the gap narrows in HSE06, r²SCAN, TASK and LAK."}, "run_times": ["PBEsol relaxation of a doped cell in VASP, 12 runs (80 atoms): 280 to 1,003 s each on 8 vCPUs (AMD EPYC, Intel Xeon).", "r²SCAN relaxation of a doped cell in VASP, 4 runs (80 atoms): 1,508 to 2,588 s each on 32 vCPUs (AMD EPYC).", "r²SCAN relaxation of a doped cell in VASP, 2 runs (40 atoms): 630 to 1,197 s each on 16 vCPUs (AMD EPYC).", "r²SCAN stress of the doped cell in VASP (40 atoms): 2,038 s on 16 vCPUs (AMD EPYC).", "r²SCAN stress of the undoped cell in VASP (40 atoms): 1,062 s on 16 vCPUs (AMD EPYC).", "r²SCAN bands of the doped cell in VASP (40 atoms): 1,893 s on 16 vCPUs (AMD EPYC).", "r²SCAN bands of the undoped cell in VASP (40 atoms): 1,130 s on 16 vCPUs (AMD EPYC).", "TASK bands of the doped cell in VASP (40 atoms): 3,676 s on 16 vCPUs (AMD EPYC).", "TASK bands of the undoped cell in VASP (40 atoms): 788 s on 16 vCPUs (AMD EPYC).", "LAK bands of the doped cell in VASP (40 atoms): 1,474 s on 16 vCPUs (AMD EPYC).", "LAK bands of the undoped cell in VASP (40 atoms): 787 s on 16 vCPUs (AMD EPYC).", "HSE06 bands of the doped cell in VASP (40 atoms): 1,351 s on 32 vCPUs (AMD EPYC).", "HSE06 bands of the undoped cell in VASP (40 atoms): 1,181 s on 32 vCPUs (AMD EPYC)."]}